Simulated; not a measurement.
{"formula": "Cs2ZnGe3Se8", "space_group": "P2_12_12_1", "property": "relaxed structure and ground state", "method": {"name": "vdW-DF3-opt2", "program": "VASP 6.6.1", "in_general": "The crystal is relaxed with density functional theory in VASP, a plane-wave PAW code, using vdW-DF3-opt2, a nonlocal van der Waals functional, with spin. DFT starts from a learned potential's guess (PET-MAD or PET-OMat) where that lies near the starting structure, and from the starting structure too where the guess goes far. A few collinear magnetic orders are tried wherever a moment survives, and the relaxation keeps the starting symmetry unless such an order lowers it. All this is at 0 K, for perfectly ordered crystals, without zero-point energy, spin–orbit coupling or a Hubbard U. VASP gives the energies, forces and stresses, and our own optimiser moves the atoms and the cell, with the stress corrected for the finite cutoff."}, "values": {"volume_Å3_per_atom": 29.57, "density_g_per_cm3": 4.74, "formation_energy_eV_per_atom": -0.635, "band_gap_eV": 1.12, "least_direct_gap_eV": 1.12, "magnetic_order": "none"}, "structure": {"cell": {"a": 7.573, "b": 12.305, "c": 17.77}, "sites": [["Cs", "4a", 0.2475, 0.1823, 0.3471], ["Cs", "4a", 0.2475, 0.1183, 0.9485], ["Zn", "4a", 0.0091, 0.9994, 0.6524], ["Ge", "4a", 0.0067, 0.5196, 0.3475], ["Ge", "4a", 0.238, 0.5529, 0.678], ["Ge", "4a", 0.2374, 0.5667, 0.0172], ["Se", "4a", 0.0081, 0.8893, 0.0481], ["Se", "4a", 0.0115, 0.8986, 0.2617], ["Se", "4a", 0.0196, 0.1179, 0.7657], ["Se", "4a", 0.0247, 0.1222, 0.5412], ["Se", "4a", 0.2394, 0.3615, 0.6436], ["Se", "4a", 0.2435, 0.1332, 0.1502], ["Se", "4a", 0.2398, 0.371, 0.8429], ["Se", "4a", 0.2402, 0.3753, 0.0509]], "relaxed_in": "vdW-DF3-opt2", "starting_structure": "a measured one from the Crystallography Open Database", "before_relaxation": {"space_group": "P2_12_12_1", "cell": {"a": 7.576, "b": 12.619, "c": 17.654}, "sites": [["Cs", "4a", 0.2452, 0.1851, 0.3484], ["Cs", "4a", 0.2486, 0.1255, 0.9464], ["Zn", "4a", 0.0125, 0.9973, 0.6516], ["Ge", "4a", 0.0114, 0.5195, 0.3476], ["Ge", "4a", 0.2362, 0.549, 0.679], ["Ge", "4a", 0.2377, 0.5607, 0.0168], ["Se", "4a", 0.003, 0.8973, 0.0482], ["Se", "4a", 0.0045, 0.9037, 0.2612], ["Se", "4a", 0.0162, 0.1115, 0.7648], ["Se", "4a", 0.0212, 0.1159, 0.5392], ["Se", "4a", 0.2362, 0.367, 0.6411], ["Se", "4a", 0.2372, 0.1281, 0.1502], ["Se", "4a", 0.2383, 0.3751, 0.8447], ["Se", "4a", 0.241, 0.379, 0.0536]]}}, "measured": ["Measured at an unlisted temperature: a = 7.576 Å, b = 12.619 Å and c = 17.654 Å (Morris et al., Chemistry of Materials, 2013; COD 4001807). The relaxed volume is 1.9% smaller. In the measured cell, the relaxed fractional coordinates put every atom within 0.11 Å of its measured place. One Cs atom's nearest Cs in the measured crystal lies at 4.28 Å, and in the relaxed one those two lie 4.11 Å apart. Either the calculation or the measurement may be at fault, since published coordinates are often much less sure than the cell."], "notes_on_the_results": {"notes": ["Relaxed Cs₂ZnGe₃Se₈: space group P2_12_12_1, 56 atoms in the primitive cell, 29.57 Å³ per atom, 4.74 g/cm³", "Neighbours: Cs1 has 11 Se at 3.55 to 4.34 Å, 1 Cs at 4.12 Å and 5 Ge at 4.32 to 4.62 Å [2 more Se at 5.07 to 5.16 Å]. Cs2 has 9 Se at 3.59 to 3.84 Å. Zn has 4 Se (1 at 2.46, 1 at 2.48 and 2 at 2.49 Å) [ZnSe₄ tetrahedron, angles 99 to 117°]. Ge1, Ge2 and Ge3 have 4 Se at 2.33 to 2.45 Å [GeSe₄ tetrahedron, angles 97 to 116°]. Se1, Se2 and Se8 have 2 Ge at 2.41 to 2.45 Å (83 to 100° apart) and 3 Cs at 3.65 to 4.21 Å. Se3 has 1 Ge at 2.33 Å, 1 Zn at 2.49 Å (Ge–Se–Zn 97°) and 3 Cs (1 at 3.68, 1 at 3.78 and 1 at 4.34 Å). Se4 has 1 Ge at 2.34 Å, 1 Zn at 2.49 Å (Ge–Se–Zn 98°) and 3 Cs (1 at 3.76, 1 at 3.80 and 1 at 3.91 Å). Se5 has 2 Ge at 2.42 and 2.43 Å (83° apart) and 2 Cs at 3.77 and 3.89 Å. Se6 has 1 Ge at 2.35 Å, 1 Zn at 2.48 Å (Ge–Se–Zn 103°) and 2 Cs at 3.55 and 3.59 Å. Se7 has 1 Ge at 2.35 Å, 1 Zn at 2.46 Å (Ge–Se–Zn 105°) and 1 Cs at 3.63 Å. The shortest Ge–Ge distance is 3.22 Å and Zn–Ge 3.61 Å.", "Formation energy: −0.635 eV per atom, from bcc Cs (space group Im-3m), hcp Zn (space group P6_3/mmc), Ge (space group Fd-3m) and trigonal Se (space group P3_121).", "Magnetism: no moments survive from a start with parallel spins.", "Band gap (vdW-DF3-opt2): 1.12 eV, direct, at Γ."]}, "run_times": {"this_calculation": ["The learned potential PET-MAD, first guess at the structure, which DFT may not use (56 atoms): 11 s on 4 vCPUs (Intel Xeon).", "VASP, vdW-DF3-opt2 single point, 2 runs (56 atoms): 11 min (4 k-points, spin-polarised, light settings) and 14 min (12 k-points) on 32 vCPUs.", "The learned potential PET-OMat, finite-difference Hessian to precondition DFT's relaxation (56 atoms): 27 s on 4 vCPUs (AMD EPYC).", "VASP, vdW-DF3-opt2 relaxation (56 atoms, 4 k-points, 8 steps): 42 min on 32 vCPUs (AMD EPYC).", "VASP, vdW-DF3-opt2 single point with band energies (56 atoms, 8 k-points, bands at 31 k-points): 41 min on 32 vCPUs (AMD EPYC).", "Together these used 57 vCPU-hours."]}}